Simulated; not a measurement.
{"formula": "CaRuSb2", "space_group": "P4/nmm", "property": "orbital make-up of the electronic states", "method": {"name": "r²SCAN, with Löwdin's projections of the states", "program": "our DFT code", "known_error": "In our tests on 61 crystals, our DFT code and VASP agreed within 0.05 eV on a centre and 1 point on a share nine times in ten, but another choice of orbitals often changes a share by 10 to 60% of itself, and typically moves a centre by 0.1 eV, or by 0.3 for an early metal's d and 0.7 for a metal's p."}, "notes": ["Our DFT code projects the states on free atoms' orbitals, made orthogonal by Löwdin's method, and our own script averages over energy, so counts and shares are approximate.", "A shell's centre is the mean energy of the middle 80% of its filled states, over all its element's atoms, and its marks are the means around their 10% and 90% points. Its count includes its share of the bonds, so a formally empty shell has one too.", "Energies are from the Fermi level, and states are counted down to −12 eV, or −17 for Sb 5s and Sb 5p. A shell may have gaps between its marks, so its centre is a mean and needn't be a level. Weight in a distant band can pull a mark far out, and the centre too.", "Densities of states are of both spins, and are converged to about 5%, except beside narrow peaks and in dips. Those at the Fermi level are averaged over about 0.1 eV, so beside a steep edge they take in its tail.", "The rest of the states lies in shells that aren't named, such as most elements' outer s, or in no orbital, as between the atoms. Most metals' empty p shells aren't projected on, so their neighbours' counts and shares take in part of that weight.", "The empty d shell of Ca is projected on for the shares, and not for the counts.", "The d shell of Ca is wide enough to take in part of the neighbours' states, so its weight at the Fermi level can be too high.", "These states are calculated without spin–orbit coupling, which would split Sb 5p."], "structure": {"origin_choice": 2, "cell": {"a": 4.367, "c": 10.224}, "sites": [["Ca", "2c", 0.25, 0.25, 0.2486], ["Ru", "2a", 0.75, 0.25, 0], ["Sb", "2b", 0.75, 0.25, 0.5], ["Sb", "2c", 0.25, 0.25, 0.863]], "relaxed_in": "r²SCAN", "starting_structure": "a calculated one from the Alexandria database"}, "values": {"filled_shells": {"Ru 4d": {"electrons_per_atom": 7.7, "centre_eV": -1.97, "lower_mark_eV": -4.2, "upper_mark_eV": -0.5}, "Sb 5s": {"electrons_per_atom": 1.7, "centre_eV": -9.35, "lower_mark_eV": -10.9, "upper_mark_eV": -4.4}, "Sb 5p": {"electrons_per_atom": 3.6, "centre_eV": -2.92, "lower_mark_eV": -5.3, "upper_mark_eV": -0.8}}, "states_at_the_fermi_level_per_eV_per_atom": 0.43, "mean_states_per_eV_per_atom_in_ranges_from_the_fermi_level": {"−1.5 to 0 eV": 0.92, "−0.3 to 0 eV": 0.54, "0 to 0.3 eV": 0.3, "0 to 1.5 eV": 0.38}, "shares_at_the_fermi_level_percent": {"Sb 5p": 39, "Ru 4d": 37, "Ca 3d": 13, "Sb 5s": 5, "the rest": 6}, "states_at_the_fermi_level_per_eV_per_atom_of_its_element": {"Ca 3d": 0.22, "Ru 4d": 0.63, "Sb 5s": 0.039, "Sb 5p": 0.34}}, "ground_state": {"method": "r²SCAN", "program": "our DFT code", "energy_above_hull_meV_per_atom": 73, "magnetic_order": "none"}, "notes_on_the_results": {"notes": ["Within 1.5 eV of the Fermi level the density of states, per eV and atom and averaged over about 0.1 eV, is highest (1.25) at −1.20 eV. It stays above half of that from −1.88 to −0.33 eV, which reaches beyond those 1.5 eV. Within 1.5 eV of the Fermi level it is lowest (0.29) at +0.20 eV."]}, "run_times": {"this_property": ["Our DFT code, r²SCAN single point with density of states, 2 runs (8 atoms, 256 k-points, 1,575-point k-mesh for the density of states): 11 to 14 s each on 16 vCPUs (AMD EPYC).", "Of these, the runs added for the analysis of the shells (methods run: r²SCAN) used 3.7 vCPU-minutes.", "Of these, the runs added for the analysis of the Fermi level (methods run: r²SCAN) used 2.9 vCPU-minutes.", "A calculation may also rest on runs that weren't added for it."]}}